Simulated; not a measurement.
{"formula": "CoNi3Ir2", "space_group": "Fddd", "property": "plasma frequency and Fermi velocity", "method": {"name": "r²SCAN", "program": "The DFT code and BoltzTraP2 26.3.1", "known_error": "In our tests on 28 metals, its plasma frequencies missed the measured ones by 13% in the median and were mostly too high, most of all in the magnets Fe and FeSn, at 1.7 and 2.6 times the measured."}, "notes": ["BoltzTraP2 interpolated the bands from 12830 irreducible k-points. The sums over the Fermi surface are at 300 K, without spin–orbit coupling. The plasma frequency is Drude's, unscreened. All electrons are taken to have one mean free path λ, which isn't calculated. Correlations that make electrons heavier are left out.", "These are the figures of the magnetic order that is given, and can change much with that order.", "The remaining notes are on the crystal's structure and ground state.", "r²SCAN puts the magnetic metals Cr, Fe and Co too low in energy beside many of their compounds, so one that has been made can seem unstable, most of all where that element is among its competing phases.", "r²SCAN can give a metal moments that are too large, or that the real one lacks, and can choose the wrong order."], "structure": {"origin_choice": 2, "cell": {"a": 5.147, "b": 7.276, "c": 15.384}, "sites": [["Co", "8a", 0.125, 0.125, 0.125], ["Ni", "8b", 0.125, 0.125, 0.625], ["Ni", "16g", 0.125, 0.125, 0.4579], ["Ir", "16g", 0.125, 0.125, 0.2935]], "relaxed_in": "r²SCAN", "starting_structure": "a calculated one from the Alexandria database"}, "values": {"plasma_frequency_eV": 3.81, "rms_fermi_velocity_1e5_m_per_s": 2.66, "resistivity_times_mean_free_path_1e-16_ohm_m2": 10.4, "lowest_plasma_frequency_eV": 3.16, "highest_plasma_frequency_eV": 4.37, "resistivity_times_mean_free_path_along_best_axis_1e-16_ohm_m2": 8.06, "resistivity_times_mean_free_path_along_worst_axis_1e-16_ohm_m2": 13.8, "spin_polarisation_of_current_percent": -13}, "ground_state": {"method": "r²SCAN", "program": "dft", "energy_above_hull_meV_per_atom": 43, "magnetic_order": "ferromagnetic"}, "notes_on_the_results": {"notes": ["The plasma frequency is 4.37 eV along a, 3.80 along c and 3.16 along b, with a root mean square of 3.81.", "The resistivity times λ is 8.06 × 10⁻¹⁶ Ω m² along a, 10.9 along c and 13.8 along b, with a harmonic mean of 10.4.", "The mean plasma frequency is 2.51 eV for the majority spin and 2.86 eV for the minority spin, which add in squares. In these sums the two spins have 0.35 and 0.59 states per eV and atom, with root-mean-square velocities of 2.88 and 2.52 × 10⁵ m/s. With one relaxation time, the current's spin polarisation is 13%, in favour of the minority spin."]}, "run_times": {"this_property": ["r²SCAN single point with band energies, 68 runs (12 atoms, 720 k-points, spin-polarised): from 36 s (bands at 317 k-points) to 3.4 min (bands at 318 k-points) on 16 vCPUs (Intel Xeon), summing to 73 min.", "BoltzTraP2, band interpolation and Boltzmann transport, 4 runs (12 atoms): from 9 s (28 bands, 255 irreducible k-points) to 27 s (28 bands, 1,758 irreducible k-points) on 4 vCPUs (AMD EPYC), summing to 57 s.", "BoltzTraP2, band interpolation and Boltzmann transport, 2 runs (12 atoms, 28 bands): 67 s (4,450 irreducible k-points) and 10 min (12,830 irreducible k-points) on 32 vCPUs.", "Together these used 26 vCPU-hours."]}}